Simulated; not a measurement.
{"formula": "Fe2Ti3Nb(PO4)6", "space_group": "P1", "property": "Bader charges", "method": {"name": "r²SCAN+U (U = 2.5 eV on Fe and 1.4 eV on Ti), with Bader's analysis of the density", "program": "our DFT code", "known_error": "In our tests on over 100 crystals, our DFT code's and VASP's mean charges of an element differed by 0.01 e in the median, and by about 0.3 e at most, in perchlorates, where our DFT code's match a calculation with all the electrons."}, "notes": ["Sites are numbered by element in the order of the structure's list, and are given only where an element's atoms differ by 0.05 e or more.", "A Bader charge is not an oxidation state: in a salt it's usually smaller, and in an alloy it also counts how the atoms share the space.", "Our own script averages the atoms' charges, and gives any maximum of the density on a bond between two like atoms of a non-metal or metalloid to those atoms.", "The remaining notes are on the crystal's structure and ground state.", "r²SCAN+U can choose the wrong magnetic order, or give one to a crystal that really has none.", "With a U, an order of the d orbitals can distort a crystal far more than it really does."], "caution": "The crystal's structure or ground state is in some doubt; see the notes after the results.", "values": {"mean_charges_e": {"Fe": 1.51, "Ti": 2.28, "Nb": 2.69, "P": 3.9, "O": -1.5}, "charges_of_unlike_sites_e": {"Fe1": 1.56, "Fe2": 1.47, "Ti1": 2.18, "Ti2": 2.47, "Ti3": 2.2, "O1": -1.51, "O2": -1.53, "O3": -1.52, "O4": -1.46, "O5": -1.52, "O6": -1.5, "O7": -1.53, "O8": -1.46, "O9": -1.52, "O10": -1.5, "O11": -1.49, "O12": -1.46, "O13": -1.45, "O14": -1.5, "O15": -1.49, "O16": -1.52, "O17": -1.45, "O18": -1.53, "O19": -1.5, "O20": -1.52, "O21": -1.45, "O22": -1.53, "O23": -1.53, "O24": -1.52}, "mean_basin_volumes_Å3": {"Fe": 11.6, "Ti": 7.6, "Nb": 10.0, "P": 2.8, "O": 15.5}}, "structure": {"cell": {"a": 8.492, "b": 8.541, "c": 8.563, "alpha": 61.2, "beta": 61.34, "gamma": 61.36}, "sites": [["Fe", "1a", 0, 0, 0], ["Fe", "1a", 0.4993, 0.4986, 0.4956], ["Ti", "1a", 0.1428, 0.1442, 0.1428], ["Ti", "1a", 0.6448, 0.6446, 0.6452], ["Ti", "1a", 0.8611, 0.8579, 0.8581], ["Nb", "1a", 0.3588, 0.3579, 0.3567], ["P", "1a", 0.0407, 0.4583, 0.7557], ["P", "1a", 0.2543, 0.9486, 0.5434], ["P", "1a", 0.456, 0.7578, 0.036], ["P", "1a", 0.5481, 0.2522, 0.9506], ["P", "1a", 0.7574, 0.0387, 0.4582], ["P", "1a", 0.9481, 0.5441, 0.2534], ["O", "1a", 0.0088, 0.6122, 0.817], ["O", "1a", 0.0505, 0.2661, 0.9108], ["O", "1a", 0.0979, 0.9395, 0.7356], ["O", "1a", 0.1073, 0.4983, 0.3234], ["O", "1a", 0.1933, 0.986, 0.3862], ["O", "1a", 0.2351, 0.4391, 0.5934], ["O", "1a", 0.2617, 0.9127, 0.0467], ["O", "1a", 0.3247, 0.1072, 0.4976], ["O", "1a", 0.3903, 0.1904, 0.9883], ["O", "1a", 0.416, 0.7561, 0.5624], ["O", "1a", 0.437, 0.5963, 0.2294], ["O", "1a", 0.5028, 0.3214, 0.1088], ["O", "1a", 0.5056, 0.6856, 0.8793], ["O", "1a", 0.5671, 0.4133, 0.7594], ["O", "1a", 0.5952, 0.2331, 0.4389], ["O", "1a", 0.6107, 0.8207, 0.0025], ["O", "1a", 0.6847, 0.8808, 0.5089], ["O", "1a", 0.7417, 0.0945, 0.9429], ["O", "1a", 0.7555, 0.5628, 0.415], ["O", "1a", 0.8197, 0.0063, 0.6119], ["O", "1a", 0.8822, 0.5092, 0.6833], ["O", "1a", 0.9112, 0.0506, 0.2652], ["O", "1a", 0.9409, 0.7356, 0.0958], ["O", "1a", 0.9852, 0.3869, 0.193]], "relaxed_in": "r²SCAN+U (U = 2.5 eV on Fe and 1.4 eV on Ti)", "starting_structure": "a calculated one from the Alexandria database"}, "ground_state": {"method": "r²SCAN+U", "program": "our DFT code", "energy_above_hull_meV_per_atom": 31, "magnetic_order": "antiferromagnetic", "kind_of_order_is_decided_in_this_method": false}, "notes_on_the_results": {"notes": ["The remaining notes are on the crystal's structure and ground state.", "The crystal's structure is within 0.1 Å of space group R3.", "The crystal's relaxation began in space group R3 with 36 atoms in the primitive cell, and didn't keep that symmetry.", "The magnetic order is undecided, since the lowest states are too close to rank with confidence.", "The crystal has moments on Nb, which has no U, and in our tests on such compounds the gap in r²SCAN+U was typically a third of HSE06's."]}, "run_times": {"this_property": ["Our DFT code, r²SCAN+U single point with Bader charges (72 atoms, 72 k-points, spin-polarised): 7.3 min on 32 vCPUs (AMD EPYC)."]}}